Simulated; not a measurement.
{"reaction": "[BiCl₃(H₂O)₃] + Cl⁻ ⇌ [BiCl₄(H₂O)₂]⁻ + H₂O", "what": "Binding of Cl⁻, to give Bi(III) with 4 × chloride, at a net charge of −1", "ligand": {"name": "chloride", "as_a_neutral_molecule": "HCl", "SMILES_without_its_movable_protons,_and_with_its_donors_numbered": "[Cl-:1]"}, "about": "An equilibrium in water at 25 °C and infinite dilution, of the sort that decides what wet etches, cleans and polishes dissolve and keep in solution. A complex here has one central atom, and is given in its lowest form found, with whatever number of bound waters that has. Ions and ligands are crossed to fill series, so many of these species would really precipitate, polymerise or react further, or form too slowly to be seen, and none of that is considered.", "series": ["Binding of Cl⁻, to give M(III) with 4 × chloride, at a net charge of −1", "Binding of L, with a charge of −1, to give Bi(III) with 4 × L, at a net charge of −1", "Binding of Cl⁻, to give Bi(III) with n × chloride, at a net charge of +3 − n"], "method": {"solvent": "There are two models of the water, both inside a continuum. The fuller one gives each solute 12 explicit outer waters, beyond any that are bound to its centre. The other has no outer waters. The continuum has no hydrogen bonds, and hydrates small or highly charged ions too weakly, so without outer waters a reaction that neutralises charge is often too favourable by many powers of ten.", "structures": "The learned potential OrbMol-v2, with a cheap continuum and corrections from DFT, searched the number of bound waters, the donors, the protons' places, the shape and the conformation. The lowest forms were then relaxed in B3LYP-D4 by PySCF, in C-PCM water with SMD's radii, with def2-SVP on H to F, def2-TZVP on heavier atoms (less the main groups' f functions), and diffuse functions on N, chalcogens and halogens. They were ranked by their free energy in ωB97M-V, the main method, less 8 kJ/mol for each bound water, which is our estimate of its gain from outer waters. The lowest was given outer waters, as were any close second and any likely form with one or two more bound waters, which may last only among outer ones. The lowest of those was then taken, by that method and the potential's vibrations, or by DFT's own where those were in doubt. It's used in every method. The model with no outer waters uses the form from which that cluster was begun, which needn't be its own lowest. Except under its clusters, a species is described below as it is with no outer waters.", "outer_waters": "The learned potential searched about 250 arrangements of the outer waters on that form, and B3LYP-D4 relaxed the whole of the likeliest cluster in which the solute keeps its protons and ligands. Its vibrations are from one-sided differences of DFT's forces, less the potential's estimate of their anharmonic error. A solute X has the chemical potential of X(H₂O)₁₂, less that of (H₂O)₁₂ at a twelfth of the liquid's concentration. One minimum so stands for the liquid's many arrangements. Bound waters may come off as it relaxes, which leaves more than 12 outer ones, and those further ones are subtracted at water's own chemical potential. The solute's conformation isn't searched again among the waters, so it may keep an inner hydrogen bond that they would really open. A free ligand, or an ion with only water's ligands, usually has the mean of two or three independent searches. Any CCSD(T) value with outer waters is ωB97M-V's, plus what CCSD(T) changes in the reaction without them, in which each proton is for this counted as H₃O⁺ less H₂O. There is none if a species has another form among the waters.", "free_energies": "All methods share the terms for nuclear motion: a rigid rotor with B3LYP-D4's unscaled harmonic vibrations, from differences of its forces, with Grimme's free-rotor entropy for modes under about 100 cm⁻¹. Small imaginary wavenumbers, which waters' nearly free turns often give, count as real. The terms include the spin's multiplicity and the symmetry number, which for a complex and its clusters is that of its donors on the nearest ideal polyhedron, halved if it's chiral and its ligand isn't. A linear complex has the whole molecule's, if that is larger. Other forms, conformers and orbital degeneracy aren't counted. Solutes are at 1 mol/L, and water is the pure liquid.", "energies": "Final energies are single points by PySCF, in the def2-TZVPD basis with density fitting, in SMD's continuum of water at 25 °C, with SMD18's radii for Br and I and at least 2 Å for each metal. Elements past Kr have def2's scalar-relativistic core potentials, and there is no other relativity, no spin–orbit coupling and no counterpoise correction. The second continuum is C-PCM, with 1.2 times the van der Waals radii (1.32 Å for H, and at least 2.4 Å for metals) and no surface tensions. The values in a vacuum are on the same structures. There most ions with two or more negative charges don't bind their last electrons, which only the basis holds in. CCSD(T) is a composite estimate of its basis limit in a vacuum, with ωB97M-V's solvation energy added: Hartree–Fock in quadruple zeta, MP2's correlation extrapolated from triple and quadruple zeta (both by PySCF), and Psi4's DLPNO-CCSD(T) less its local MP2 in triple zeta, with its normal cut-offs, but for a tight one on pairs and looser ones on triples. The bases are jun-cc-pV(n+d)Z for H, B to F and Al to Cl, cc-pwCVnZ for the d block, and aug-cc-pwCVnZ less its highest diffuse shell for the heavier p block, with core potentials from Cu on. The d block's outer cores and the heavier p block's d shells are correlated, and other cores are frozen. On 14 small reactions of ours, the local approximation was 0.014 eV (0.6% of their mean size) from canonical CCSD(T) on average, and at most 0.04 eV (3%), and bound every complex a little too weakly.", "water": "With outer waters, a water molecule's chemical potential is the step from (H₂O)₁₂ to (H₂O)₁₃, by the means of about 16 searches of each. Without them, it's that of one molecule in the continuum, at 55.34 mol/L.", "properties": "Charges, spins and Wiberg's bond orders are of ωB97M-V's orbitals in SMD, in intrinsic atomic orbitals that are built on the free atoms' Hartree–Fock orbitals. The frontier levels are that calculation's too, where the lowest empty one is often a diffuse state, and the dipole is about the centre of mass.", "tests": "Of 464 species that were searched again with twice the starts, 13 came out over 14 kJ/mol lower with outer waters, which is 2.5 powers of ten in a constant, and 13 as much higher. The largest fall was 25 kJ/mol. Of 925 searches of outer waters on ions that had several, 1 ended over 25 kJ/mol above their middle one, or the lower of two. Such a stray is left out, but wouldn't be noticed in a complex with a ligand, which nearly always has only one. In 189 reactions with no outer waters, ωB97M-V/def2-QZVPPD was 2.9 kJ/mol from the main method on average (4.2% of their free energies' mean size). In 189 reactions with no outer waters, ωB97M-V by Psi4 was 0.9 kJ/mol from the main method on average (1.3% of their free energies' mean size).", "runs": "The runs below include those on rival forms, whose warnings needn't apply to the forms that are used."}, "results": [{"model": "with 12 outer waters", "equation": "[BiCl₃(H₂O)₃] + Cl⁻ ⇌ [BiCl₄(H₂O)₂]⁻ + H₂O", "known_error": "Against 553 binding constants that were measured, or follow from measured constants, ωB97M-V's values with 12 outer waters were 2.5 powers of ten off on average (50% of their mean size), with a mean error of +1.8. The other methods' average misses were: PBE0-D3(BJ) 3.3, r²SCAN-D4 2.9, CCSD(T) 2.5 (on 131). Between like-charged cases that differ only in the ion or the ligand, the 2741 changes were off by 67% of their measured mean size, and 92% of the 1754 of a power of ten or more had the right sign. Within one oxidation state, the 2708 changes were off by 67% of their measured mean size, and 92% of the 1736 of a power of ten or more had the right sign. The check of ωB97M-V, whose marks were 2 powers of ten, 50% and 85%, was missed. For the 270 with a ligand that we class, like this one, as binding by one donor, the mean error was +0.3, with a standard deviation of 1.9. For the 16 with this case's charges, the mean error was −0.1, with a standard deviation of 2.0. For the 3 with this ion, the mean error was +3.4. For the 39 with this ligand, the mean error was −1.0, with a standard deviation of 2.0.", "scatter": "Independent searches of one solute's outer waters scatter by about 6 kJ/mol, which here is a standard deviation of about 1.5 in the value.", "log₁₀ K of binding": {"ωB97M-V": 0.7, "PBE0-D3(BJ)": 0.5, "r²SCAN-D4": 0.4, "CCSD(T)": 1.9}, "agreement": "The 4 methods agree in sign, and span 1.5. They share the structures and the model of the water, whose errors aren't in that spread."}, {"model": "with no outer waters", "equation": "[BiCl₃(H₂O)₃] + Cl⁻ ⇌ [BiCl₄(H₂O)₂]⁻ + H₂O", "known_error": "Against 553 binding constants that were measured, or follow from measured constants, ωB97M-V's values with no outer waters were 9.3 powers of ten off on average (185% of their mean size), with a mean error of +9.3. The other methods' average misses were: PBE0-D3(BJ) 10.0, r²SCAN-D4 10.1, LC-ωPBE-D3(BJ) 10.4, CCSD(T) 9.1 (on 188). Between like-charged cases that differ only in the ion or the ligand, the 2741 changes were off by 121% of their measured mean size, and 93% of the 1754 of a power of ten or more had the right sign. Within one oxidation state, the 2708 changes were off by 120% of their measured mean size, and 93% of the 1736 of a power of ten or more had the right sign. The check of ωB97M-V, whose marks were 2 powers of ten, 50% and 85%, was missed. For the 270 with a ligand that we class, like this one, as binding by one donor, the mean error was +6.9, with a standard deviation of 5.1. For the 16 with this case's charges, the mean error was +8.7, with a standard deviation of 4.2. For the 3 with this ion, the mean error was +9.9. For the 39 with this ligand, the mean error was +8.3, with a standard deviation of 4.2.", "log₁₀ K of binding": {"ωB97M-V": 6.7, "PBE0-D3(BJ)": 7.6, "r²SCAN-D4": 8.0, "LC-ωPBE-D3(BJ)": 6.7, "CCSD(T)": 8.0}, "agreement": "The 5 methods agree in sign, and span 1.3, or 19% of ωB97M-V's value. They share the structures and the model of the water, whose errors aren't in that spread.", "in_another_continuum": {"ωB97M-V in C-PCM": 6.1}}], "free_energy's_parts_kJ_per_mol": {"ωB97M-V energy in a vacuum": -168.9, "ωB97M-V SMD solvation": 133.1, "B3LYP-D4 nuclear motion, with spin and symmetry": -2.6, "total with no outer waters": -38.4, "ωB97M-V change to the model with outer waters": 34.5, "total with 12 outer waters": -3.9}, "species": [{"species": "[BiCl₃(H₂O)₃]", "spin": "singlet", "coordination_number": 6, "shape": "octahedral", "opposite_each_other": ["Cl and H₂O", "Cl and H₂O", "Cl and H₂O"], "bonds_to_the_centre": [{"donor": "Cl", "B3LYP-D4_lengths_Å": [2.605, 2.609, 2.616], "ωB97M-V_bond_orders": [0.62, 0.62, 0.61]}, {"donor": "H₂O", "B3LYP-D4_lengths_Å": [2.666, 2.681, 2.687], "ωB97M-V_bond_orders": [0.15, 0.15, 0.14]}], "ωB97M-V_charges_e": {"Bi": 1.46, "Cl, on average": -0.58, "H₂O, on average": 0.09}, "most_positive_proton": {"on": "O", "ωB97M-V_charge_e": 0.426, "B3LYP-D4_bond_length_Å": 0.972}, "ωB97M-V_levels_eV": {"highest filled": -9.726, "lowest empty": 0.347}, "ωB97M-V_dipole_D": 14.03, "ωB97M-V_SMD_solvation_energy_kJ_per_mol": -157.9, "CCSD_T1_diagnostic": 0.0116, "B3LYP-D4_zero_point_energy_kJ_per_mol": 191.5, "symmetry_number": 3, "searched": {"relaxations by the learned potential": 352, "constitutions ranked by DFT": 19, "forms that DFT began to relax": 11}, "other_forms": [{"form": "[BiCl₃(H₂O)₂]", "spin": "singlet", "shape": "square pyramidal", "donors": {"Cl": 3, "H₂O": 2}, "free_energy_above_it_with_no_outer_waters_kJ_per_mol": {"ωB97M-V": -11.0, "PBE0-D3(BJ)": -9.8, "r²SCAN-D4": -7.7, "LC-ωPBE-D3(BJ)": -12.9}}, {"form": "[BiCl₃(H₂O)]", "spin": "singlet", "shape": "seesaw", "donors": {"Cl": 3, "H₂O": 1}, "free_energy_above_it_with_no_outer_waters_kJ_per_mol": {"ωB97M-V": -11.3, "PBE0-D3(BJ)": -10.4, "r²SCAN-D4": -5.4, "LC-ωPBE-D3(BJ)": -15.4}}], "forms_compared_with_outer_waters": {"about": "Each is from its own search, and as DFT left it. Their free energies are by ωB97M-V and the learned potential's vibrations, and are unsure by about 10 kJ/mol. ", "forms": [{"form": "[BiCl₃(H₂O)₃]", "spin": "singlet", "shape": "octahedral", "donors": {"Cl": 3, "H₂O": 3}, "free_energy_kJ_per_mol": 0}, {"form": "[BiCl₃(H₂O)₅]", "spin": "singlet", "shape": "square antiprismatic", "donors": {"Cl": 3, "H₂O": 5}, "free_energy_kJ_per_mol": 17}]}, "its_clusters_with_outer_waters": [{"hydrogen_bonds_given_to_the_outer_waters": 6, "hydrogen_bonds_taken_from_them": 6, "ωB97M-V_charge_on_them_e": 0.15, "B3LYP-D4_bonds_to_the_centre_Å": {"Cl": [2.67, 2.681, 2.689], "H₂O": [2.52, 2.552, 2.579]}, "ωB97M-V_chemical_potential_less_that_with_no_outer_waters_kJ_per_mol": 5.3}]}, {"species": "Cl⁻", "spin": "singlet", "ωB97M-V_most_negative_donor's_charge_e": -1.0, "ωB97M-V_levels_eV": {"highest filled": -8.9, "lowest empty": 2.17}, "ωB97M-V_dipole_D": 0.0, "ωB97M-V_SMD_solvation_energy_kJ_per_mol": -269.7, "CCSD_T1_diagnostic": 0.0066, "B3LYP-D4_zero_point_energy_kJ_per_mol": 0.0, "symmetry_number": 1, "its_clusters_with_outer_waters": [{"hydrogen_bonds_given_to_the_outer_waters": 0, "hydrogen_bonds_taken_from_them": 4, "ωB97M-V_charge_on_them_e": -0.25, "ωB97M-V_chemical_potential_less_that_with_no_outer_waters_kJ_per_mol": -32.2}, {"hydrogen_bonds_given_to_the_outer_waters": 0, "hydrogen_bonds_taken_from_them": 4, "ωB97M-V_charge_on_them_e": -0.27, "ωB97M-V_chemical_potential_less_that_with_no_outer_waters_kJ_per_mol": -30.5}, {"hydrogen_bonds_given_to_the_outer_waters": 0, "hydrogen_bonds_taken_from_them": 4, "ωB97M-V_charge_on_them_e": -0.26, "ωB97M-V_chemical_potential_less_that_with_no_outer_waters_kJ_per_mol": -31.9}]}, {"species": "[BiCl₄(H₂O)₂]⁻", "spin": "singlet", "coordination_number": 6, "shape": "octahedral", "opposite_each_other": ["Cl and Cl", "Cl and H₂O", "Cl and H₂O"], "bonds_to_the_centre": [{"donor": "Cl", "B3LYP-D4_lengths_Å": [2.634, 2.638, 2.735, 2.74], "ωB97M-V_bond_orders": [0.59, 0.58, 0.45, 0.45]}, {"donor": "H₂O", "B3LYP-D4_lengths_Å": [2.67, 2.678], "ωB97M-V_bond_orders": [0.15, 0.15]}], "ωB97M-V_charges_e": {"Bi": 1.38, "Cl, on average": -0.64, "H₂O, on average": 0.09}, "most_positive_proton": {"on": "O", "ωB97M-V_charge_e": 0.425, "B3LYP-D4_bond_length_Å": 0.972}, "ωB97M-V_levels_eV": {"highest filled": -8.899, "lowest empty": 0.598}, "ωB97M-V_dipole_D": 9.26, "ωB97M-V_SMD_solvation_energy_kJ_per_mol": -263.7, "CCSD_T1_diagnostic": 0.0112, "B3LYP-D4_zero_point_energy_kJ_per_mol": 130.8, "symmetry_number": 2, "searched": {"relaxations by the learned potential": 352, "constitutions ranked by DFT": 17, "forms that DFT began to relax": 9}, "other_forms": [{"form": "[BiCl₄(H₂O)]⁻", "spin": "singlet", "shape": "square pyramidal", "donors": {"Cl": 4, "H₂O": 1}, "free_energy_above_it_with_no_outer_waters_kJ_per_mol": {"ωB97M-V": -7.2, "PBE0-D3(BJ)": -7.0, "r²SCAN-D4": -3.1, "LC-ωPBE-D3(BJ)": -10.1}}, {"form": "[BiCl₄]⁻", "spin": "singlet", "shape": "seesaw", "donors": {"Cl": 4}, "free_energy_above_it_with_no_outer_waters_kJ_per_mol": {"ωB97M-V": -8.4, "PBE0-D3(BJ)": -9.3, "r²SCAN-D4": -1.9, "LC-ωPBE-D3(BJ)": -13.6}}], "B3LYP-D4_harmonic_wavenumbers_cm⁻¹": "30 38 50 54 60 61 78 86 87 89 109 162 164 165 203 219 251 369 371 460 463 1576 1579 3745 3745 3823 3824", "B3LYP-D4_atoms_Å": "Bi 0.000 0.000 0.000; Cl -1.619 2.076 -0.170; Cl -1.814 -1.767 -1.035; Cl 1.915 1.354 1.417; Cl 1.138 0.472 -2.328; O -1.004 -0.719 2.376; O 1.539 -2.151 0.366; H -1.965 -0.850 2.310; H -0.897 -0.006 3.028; H 2.478 -1.901 0.394; H 1.467 -2.757 -0.390", "forms_compared_with_outer_waters": {"about": "Each is from its own search, and as DFT left it. Their free energies are by ωB97M-V and the learned potential's vibrations, and are unsure by about 10 kJ/mol. ", "forms": [{"form": "[BiCl₄(H₂O)₂]⁻", "spin": "singlet", "shape": "octahedral", "donors": {"Cl": 4, "H₂O": 2}, "free_energy_kJ_per_mol": 0}, {"form": "[BiCl₄(H₂O)₃]⁻", "spin": "singlet", "shape": "pentagonal bipyramidal", "donors": {"Cl": 4, "H₂O": 3}, "free_energy_kJ_per_mol": 21}]}, "its_clusters_with_outer_waters": [{"hydrogen_bonds_given_to_the_outer_waters": 4, "hydrogen_bonds_taken_from_them": 10, "ωB97M-V_charge_on_them_e": -0.09, "B3LYP-D4_bonds_to_the_centre_Å": {"Cl": [2.735, 2.738, 2.762, 2.77], "H₂O": [2.478, 2.504]}, "ωB97M-V_chemical_potential_less_that_with_no_outer_waters_kJ_per_mol": -0.8}], "the_first_cluster's_B3LYP-D4_atoms_Å": "Bi 0.000 0.000 0.000; Cl -1.695 2.122 0.342; Cl -1.921 -1.357 -1.463; Cl 1.914 1.263 1.541; Cl 1.150 0.998 -2.272; O -0.761 -0.999 2.166; O 1.195 -2.171 0.000; H -1.681 -1.369 2.038; H -0.805 -0.276 2.853; H 1.985 -2.115 0.607; H 1.487 -2.540 -0.890; O 0.785 -0.756 5.753; H 0.955 -1.462 5.081; H 1.663 -0.481 6.058; O 0.363 -5.096 3.195; H 1.106 -5.700 3.043; H 0.039 -4.854 2.293; O -4.241 0.605 1.675; H -3.517 1.101 1.242; H -5.021 0.776 1.124; O 0.195 -1.632 -3.926; H 0.591 -0.781 -3.655; H -0.602 -1.683 -3.363; O 1.746 -3.308 -2.323; H 1.187 -4.108 -2.175; H 1.237 -2.761 -2.966; O -3.188 -1.925 1.508; H -3.674 -1.066 1.579; H -2.972 -1.985 0.558; O -1.783 2.392 -2.957; H -1.974 2.392 -2.001; H -0.892 1.999 -2.997; O -0.390 0.969 3.946; H 0.345 1.320 3.410; H 0.054 0.436 4.652; O -0.517 -4.182 0.751; H -1.412 -3.821 0.842; H 0.058 -3.403 0.553; O 1.079 -2.475 3.643; H 0.392 -2.047 3.082; H 0.880 -3.441 3.590; O 0.114 -5.456 -1.635; H -0.223 -5.066 -0.794; H -0.663 -5.525 -2.210; O 3.070 -1.792 1.886; H 2.978 -0.820 1.880; H 2.447 -2.081 2.600"}], "run_times": ["a search by a learned potential (OrbMol-v2, with a cheap continuum), with single points by B3LYP-D4 in C-PCM water in PySCF, 3 runs (3 to 19 atoms): 18 to 155 s each on 8 vCPUs (AMD EPYC, Intel Xeon).", "relaxation of the likeliest forms by B3LYP-D4 in C-PCM water, in PySCF, 3 runs (16 to 19 atoms): 388 to 521 s each on 8 vCPUs (AMD EPYC, Intel Xeon).", "a search by a learned potential (OrbMol-v2, with a cheap continuum), with single points and forces by B3LYP-D4 in C-PCM water in PySCF, 2 runs (17 to 19 atoms): 234 to 419 s each on 8 vCPUs (AMD EPYC).", "relaxation of the likeliest forms by B3LYP-D4 in C-PCM water, in PySCF (3 atoms): 17 s on 4 vCPUs (AMD EPYC).", "vibrations by B3LYP-D4 in C-PCM water, in PySCF, 5 runs (3 to 10 atoms): 5 to 311 s each on 4 vCPUs (AMD EPYC).", "def2-TZVPD single points in PySCF, in four functionals in SMD water, and in ωB97M-V also in C-PCM and a vacuum, 10 runs (1 to 19 atoms): 9 to 508 s each on 4 vCPUs (AMD EPYC).", "vibrations by B3LYP-D4 in C-PCM water, in PySCF, 2 runs (11 to 13 atoms): 171 to 193 s each on 16 vCPUs (AMD EPYC).", "a search for forms with more bound waters by a learned potential (OrbMol-v2, with a cheap continuum), with single points by B3LYP-D4 in C-PCM water in PySCF, 2 runs (17 to 19 atoms): 79 to 86 s each on 8 vCPUs (AMD EPYC).", "a search of outer waters by a learned potential (OrbMol-v2, with a cheap continuum), 9 runs (37 to 55 atoms): 384 to 811 s each on 32 vCPUs (AMD EPYC, Intel Xeon).", "relaxation with outer waters by B3LYP-D4 in C-PCM water, in PySCF, 9 runs (37 to 55 atoms): 310 to 1,585 s each on 16 vCPUs (AMD EPYC, Intel Xeon).", "def2-TZVPD single points in PySCF, in three functionals in SMD water, 5 runs (44 to 50 atoms): 795 to 1,369 s each on 16 vCPUs (AMD EPYC, Intel Xeon).", "def2-TZVPD single points in PySCF, in three functionals in SMD water (55 atoms): 960 s on 32 vCPUs (Intel Xeon).", "vibrations with outer waters by B3LYP-D4 in C-PCM water, in PySCF, 7 runs (37 to 49 atoms): 642 to 1,916 s each on 32 vCPUs (AMD EPYC).", "single point by B3LYP-D4 in C-PCM water, in PySCF (1 atoms): 11 s on 4 vCPUs (AMD EPYC).", "def2-TZVPD single points in PySCF, in three functionals in SMD water, 3 runs (37 atoms): 535 to 639 s each on 8 vCPUs (AMD EPYC, Intel Xeon)."]}